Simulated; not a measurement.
{"formula": "TlAgI2", "space_group": "I4/mcm", "property": "dielectric response", "method": {"name": "r²SCAN perturbation theory for the field, and r²SCAN+rVV10 finite displacements for the vibrations, at 0 K", "program": "dft", "known_error": "In our tests against measurements, in r²SCAN, electronic permittivities over 5, in transition metals' compounds, were typically 16% too high (12 crystals), and static ones under 20 in those compounds were 13% off (10, mostly measured at room temperature)."}, "notes": ["The indices and the reflectance, at normal incidence, hold well below the gap and above the vibrations, and the polarisability is by Clausius and Mossotti's relation. A single permittivity is a mean over directions, and the single index and the reflectance follow from the mean electronic permittivity. The principal indices are listed lowest first, and the birefringence is their spread.", "Tensors have x along a and y in the plane of a and b, and a Born tensor is that of the atom at its site's listed position, with a row for each direction of the field.", "The listed frequencies are harmonic, at Γ and transverse, with each degenerate set given once. Stability away from Γ wasn't calculated.", "The values leave out spin–orbit coupling.", "The remaining notes are on the crystal's structure and ground state.", "r²SCAN+rVV10 puts Cu's and Ag's filled d levels too high, so such a compound's gap is typically 1 to 2 eV too narrow, and can close.", "With spin–orbit coupling a gap in r²SCAN+rVV10 is usually too narrow, so it needn't be nearer the real one than the gap without."], "structure": {"cell": {"a": 8.285, "c": 7.673}, "sites": [["Tl", "4a", 0, 0, 0.25], ["Ag", "4b", 0, 0.5, 0.25], ["I", "8h", 0.1821, 0.6821, 0]], "relaxed_in": "r²SCAN+rVV10", "starting_structure": "a measured one from the Crystallography Open Database"}, "values": {"static_permittivity": 17.1, "electronic_permittivity": 6.13, "ionic_permittivity": 10.9, "refractive_index": 2.48, "principal_refractive_indices": [2.454, 2.454, 2.518], "birefringence": 0.064, "reflectance_below_the_gap": 0.18, "electronic_polarisability_Å3_per_formula_unit": 19.8, "static_permittivity_tensor": [[17.2, 0, 0], [0, 17.2, 0], [0, 0, 16.8]], "electronic_permittivity_tensor": [[6.02, 0, 0], [0, 6.02, 0], [0, 0, 6.34]], "born_charges_e": [{"site": "Tl", "mean": 2.24, "tensor": [[2.37, 0, 0], [0, 2.37, 0], [0, 0, 1.99]]}, {"site": "Ag", "mean": 1.21, "tensor": [[1.06, 0, 0], [0, 1.06, 0], [0, 0, 1.52]]}, {"site": "I", "mean": -1.73, "tensor": [[-1.71, 0.36, 0], [0.36, -1.71, 0], [0, 0, -1.75]]}], "infrared_active_frequencies_cm-1": [33, 35, 60, 96, 103], "permittivity_that_each_adds": [2.41, 2.74, 4.89, 0.14, 0.74], "other_optical_frequencies_cm-1": [23, 33, 37, 49, 60, 68, 84, 96, 98, 133], "highest_polar_longitudinal_frequency_cm-1": 122}, "ground_state": {"method": "r²SCAN+rVV10", "program": "dft", "energy_above_hull_meV_per_atom": 0, "magnetic_order": "none"}, "notes_on_the_results": {"notes": ["Of the 10.9 that the ions add to the mean permittivity, 4.89 comes from the vibration at 60 cm⁻¹ (kinetic energy 66% I, 20% Ag and 14% Tl), 2.74 from that at 35 cm⁻¹ (64% Tl, 23% I and 13% Ag) and 2.41 from that at 33 cm⁻¹ (50% Tl, 30% Ag and 20% I). The polar vibrations' mean frequency, weighted by what each adds and taken over inverse squares, is 43 cm⁻¹.", "The lowest optical vibration's kinetic energy is 73% Tl and 18% Ag, and the highest one's 54% I and 46% Ag.", "The structure's symmetry forbids piezoelectricity.", "The remaining notes are on the crystal's structure and ground state.", "An estimate puts this formula's other structure higher. It rests on a stored DFT result in the DFT code's r²SCAN, shifted by a fit to the scale of the DFT code's r²SCAN+rVV10. Only the shift depends on a structure that a learned potential relaxed."]}, "run_times": {"this_property": ["r²SCAN+rVV10 finite-difference Γ-point phonons with their ground state (8 atoms, 4×4×4 k-mesh): 25 s on 16 vCPUs (AMD EPYC).", "r²SCAN DFPT permittivity and Born charges with their ground state (8 atoms, 4×4×4 k-mesh, further k-points of its own for the field's response): 70 s on 4 vCPUs (Intel Xeon Platinum 8259CL).", "Together these used 11 vCPU-minutes."]}}